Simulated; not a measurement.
{"formula": "CsUSe2", "space_group": "R-3m", "property": "band gap", "method": {"name": "HSE06, without phonons or spin–orbit coupling", "program": "dft", "known_error": "We have no test on such magnets, and in our tests on four magnetic dioxides of actinides HSE06 missed the measured gap by 0.3 eV on average."}, "notes": ["HSE06 with spin–orbit coupling isn't set up here for magnets.", "Spin–orbit coupling, which is left out, splits a partly filled f shell, and may change this gap markedly.", "Coordinates of k are in the reciprocal axes of the conventional cell.", "The remaining notes are on the crystal's structure and ground state.", "A partly filled 5f shell has several states in r²SCAN, and a calculation can end in one that is up to 0.1 eV per atom above the lowest, with another gap and another ranking of the magnetic orders.", "The ground state's moments on uranium are the spins alone, without the orbital moments that spin–orbit coupling brings. The real moments on uranium, and their order, may be quite different, or they may vanish.", "r²SCAN puts the filled 5f levels of uranium too high and the empty ones too low, which can close a gap, and then makes its magnetic order unreliable.", "r²SCAN+rVV10 can give a metal moments that are too large, or that the real one lacks, and can choose the wrong order."], "caution": "Some of these results are doubtful; see the notes after them.", "structure": {"cell": {"a": 4.297, "c": 25.226}, "sites": [["Cs", "3a", 0, 0, 0], ["U", "3b", 0, 0, 0.5], ["Se", "6c", 0, 0, 0.2309]], "relaxed_in": "r²SCAN+rVV10", "starting_structure": "a calculated one from the Alexandria database"}, "values": {"band_gap_eV": 0.66, "gap_type": "direct", "valence_top_at": "zone-boundary point k = (0, 0.5, 1)", "conduction_bottom_at": "zone-boundary point k = (0, 0.5, 1)", "least_direct_gap_eV": 0.66, "band_gap_with_spin_orbit_eV": null}, "ground_state": {"method": "r²SCAN+rVV10", "program": "dft", "energy_above_hull_meV_per_atom": 0, "band_gap_eV": 0.0, "band_gap_with_spin_orbit_eV": 0.0, "magnetic_order": "ferromagnetic", "kind_of_order_is_decided_in_this_method": false}, "notes_on_the_results": {"notes": ["Both edges belong to the majority spin.", "HSE06's state is the lower of two that were found with the d or f orbitals filled differently, by 129 meV per atom.", "The structure was relaxed as a metal's, since r²SCAN+rVV10 leaves it no gap.", "The remaining notes are on the crystal's structure and ground state.", "The magnetic order is undecided, since the lowest states are too close to rank with confidence.", "The ground state's bands, in r²SCAN+rVV10, touch or overlap only slightly, and that functional can close a real gap.", "Spin–orbit coupling takes the ground state's density of states at the Fermi level from 0.10 to 0.25 per eV per atom."]}, "run_times": {"this_property": ["HSE06 single point with band energies, 3 runs (4 atoms, 128 k-points, spin-polarised): from 3.1 min (bands at 5 k-points) to 3.5 min (bands at 7 k-points) on 16 vCPUs (Intel Xeon), summing to 10 min.", "PBEsol+U single point, 2 runs (4 atoms, 25 k-points, spin-polarised): 6 to 20 s each on 4 vCPUs (Intel Xeon).", "PBEsol+U search for the lowest filling of the orbitals (4 atoms, 25 k-points, spin-polarised, light settings): 39 s on 4 vCPUs (Intel Xeon).", "Together these used 2.8 vCPU-hours."]}}